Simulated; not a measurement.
{"material": "Fe(110) on Si-ended La₂SiO₅(010) (X1 oxyorthosilicate structure)", "family": "metal films on oxides and halides", "design": {"metal": "Fe(110)", "substrate": "La2SiO5(010):Si"}, "interface": "Fe(110) on Si-ended La₂SiO₅(010) (X1 oxyorthosilicate structure)", "metal_structure": "bcc", "model": "A clean film on a clean face, at 0 K. It is strained to a common cell with at least six of its atoms to a layer, and never to a smaller one or a multiple of that, even where the two lattices match, so it usually meets the face at many different sites. The work of adhesion is the work to part them, or twice the metal's surface energy if that is less. The contact angle follows from it by the Young–Dupré equation.", "method": "r²SCAN+rVV10 with PAW at 450 eV, in the DFT code. The learned potential PET-MAD searched for the face's reconstruction and the film's placing, and DFT relaxed the lowest that it found, with the ceramic's lower half held and the film's outer layers rigid. There is no dipole correction. Each material's crystal and surface energy, and an insulator's band edges, were calculated once beforehand, and aren't among this design's timed runs.", "check_against_measurements": {"summary": "The work of adhesion was compared with published wetting, mostly read at second hand (Harding 1970, Ogino 1973, Li 1992, Gladkikh 2015, and others). Nearly all is of liquid drops, whose works were divided by 0.78, the median ratio of the liquids' measured tensions to the calculated surface energies. On 46 pairs, changes were 0.73 J/m² off, against 0.84 for predicting none, but changes of substrate alone were no better than predicting none, and Fe, Co and Ni on silica came out about 1 J/m² too low. So the least change is supported only for a change of metal. A single contact angle, fitted to all pairs, does better, at 0.60. Pairs that reacted in the laboratory were left out, though some are allowed here, such as Ti on MgO. The angle was not scored, and the height and the barrier are unchecked. Three pairs that were found later, on Y₂O₃ and BaTiO₃, were missed by 0.4 to 0.6 J/m², and leave those figures nearly as they are. Only 16 of the listed crystals were compared, so the rest are unchecked, as are films of Sb, Bi and compounds.", "properties": {"work of adhesion": {"bar": "missed, with an error in a change of 0.73 J/m² where at most 0.45 was allowed, and 73% of signs right where 80% were needed", "least_change_taken_as_resolved": "0.8 J/m²"}}, "failed": {"a work of adhesion's change between two substrates": "an error in a change of 0.68 J/m², against a bar of 0.45 and 0.60 for predicting no change"}}, "warnings": ["This face's ending names its highest atoms, or an ionic crystal's highest cation, which needn't make up its whole outer plane.", "PET-MAD has no spin and distorts iron films, so this placing is little better than random. A defect left in the film can lower the work by about 0.25 J/m².", "The pair was screened for reactions by a potential with no spin, which can miss this metal's."], "work_of_adhesion_J_per_m2": 1.12, "work_to_part_J_per_m2": 1.12, "work_to_part_before_sides_relax_J_per_m2": 1.52, "work_to_part_by_PET_MAD_J_per_m2": 1.15, "given_back_as_sides_relax_J_per_m2": {"film": 0.07, "ceramic": 0.33}, "contact_angle_degrees": 127, "metal_surface_energy_J_per_m2": 2.84, "ceramic_surface_energy_mean_of_both_faces_J_per_m2": 1.41, "first_layer_above_highest_ceramic_atom_angstrom": 1.75, "first_layer_to_nearest_ceramic_atom": {"Fe–La": {"least_angstrom": 3.1, "mean_angstrom": 3.75, "film_atoms": 11, "film_atoms_near_the_least": 4, "near_means_within_angstrom": 0.35}, "Fe–O": {"least_angstrom": 2.02, "mean_angstrom": 2.79, "film_atoms": 11, "film_atoms_near_the_least": 5, "near_means_within_angstrom": 0.35}, "Fe–Si": {"least_angstrom": 2.96, "mean_angstrom": 3.8, "film_atoms": 11, "film_atoms_near_the_least": 4, "near_means_within_angstrom": 0.35}}, "in_the_top_angstrom_of_a_cell_of_the_bare_face": "4 O and 1 Si", "area_angstrom2": 61.9, "film_principal_strains": [0.0267, -0.0486], "angle_as_laid_between_film_shortest_in_plane_bond_and_face_shortest_repeat_degrees": 19.3, "k_mesh": [4, 3, 1], "electron_barrier_with_HSE06_edges_eV": 2.05, "ceramic_HSE06_gap_on_its_mesh_eV": 6.28, "barrier_range_over_the_middle_atoms_eV": 0.82, "barrier_definition": "The bulk's HSE06 conduction edge, lined up on the electrostatic potential at the slab's middle atoms, less the slab's r²SCAN+rVV10 Fermi level. The range is the span of those atoms' line-ups. That span is between single sites of a thin, relaxed slab, and isn't the mean's error. In 173 test designs the innermost atoms alone moved the mean by at most about 0.25 eV.", "bulk_HSE06_and_r2SCAN_edges_seconds_on_16_CPUs": 377, "crystals": ["La₂SiO₅ is indexed in P21/c, with a = 9.288 Å, b = 7.463 Å, c = 7.031 Å, β = 108.5°, as DFT relaxed it. It started from the Materials Project's entry mp-5152, which PET-MAD relaxed first."], "structure_relaxed_by_PET_MAD": {"cell_angstrom": [[7.031, 0.0, 0.0], [-2.953, 8.806, 0.0], [0.0, 0.0, 32.663]], "elements": ["La", "O", "O", "La", "O", "O", "La", "O", "O", "La", "Si", "O", "O", "O", "O", "Si", "La", "O", "O", "La", "O", "O", "La", "O", "O", "La", "Si", "O", "O", "O", "O", "Si", "La", "O", "O", "La", "O", "O", "La", "O", "O", "La", "Si", "O", "O", "O", "O", "Si", "La", "O", "O", "La", "O", "O", "La", "O", "O", "La", "Si", "O", "O", "O", "O", "Si", "Fe", "Fe", "Fe", "Fe", "Fe", "Fe", "Fe", "Fe", "Fe", "Fe", "Fe", "Fe", "Fe", "Fe", "Fe", "Fe", "Fe", "Fe", "Fe", "Fe", "Fe", "Fe", "Fe", "Fe", "Fe", "Fe", "Fe", "Fe", "Fe", "Fe", "Fe", "Fe", "Fe", "Fe", "Fe", "Fe", "Fe", "Fe", "Fe", "Fe", "Fe", "Fe", "Fe", "Fe"], "positions_angstrom": [[0.23, 4.058, 5.5], [2.552, 3.244, 5.532], [-1.67, 5.214, 5.526], [2.354, 1.111, 5.811], [1.194, 8.275, 6.487], [0.144, 1.628, 5.527], [5.957, 1.136, 7.429], [1.504, 5.578, 7.096], [-0.82, 3.433, 7.473], [3.935, 4.529, 7.015], [1.456, 7.134, 7.601], [3.751, 1.999, 7.805], [1.385, 1.006, 8.055], [2.86, 7.541, 8.376], [0.318, 7.122, 8.813], [2.566, 1.809, 8.922], [0.106, 4.657, 9.191], [4.874, 5.478, 9.228], [2.184, 3.332, 9.354], [-1.948, 7.829, 9.542], [6.316, 0.836, 10.131], [2.873, 0.88, 10.206], [1.556, 7.848, 10.911], [-1.085, 3.371, 11.02], [1.389, 5.478, 11.103], [3.622, 4.504, 10.999], [6.129, 1.794, 11.424], [3.756, 7.014, 11.508], [-0.803, 7.628, 11.762], [4.873, 1.211, 12.289], [0.327, 1.808, 12.521], [-2.058, 7.032, 12.609], [0.476, 4.36, 12.973], [2.726, 3.398, 13.004], [5.164, 5.486, 13.073], [2.554, 1.01, 13.068], [1.109, 7.923, 13.908], [-2.367, 7.985, 13.862], [6.084, 1.154, 14.684], [1.835, 5.514, 14.864], [-0.758, 3.51, 14.767], [3.972, 4.182, 14.872], [1.484, 7.079, 15.223], [3.871, 1.718, 15.394], [1.417, 1.152, 15.345], [2.66, 7.861, 16.064], [0.272, 6.931, 16.326], [2.552, 1.692, 16.353], [0.306, 4.48, 16.869], [4.917, 5.215, 16.839], [2.462, 3.2, 16.912], [-1.981, 7.465, 16.219], [-0.448, 2.106, 17.191], [2.528, 0.618, 17.626], [1.814, 7.829, 18.626], [-0.777, 3.78, 19.154], [2.009, 5.629, 18.204], [3.742, 4.351, 18.791], [-0.607, 2.199, 18.78], [4.389, 8.151, 18.363], [-0.484, 8.345, 19.948], [5.174, 1.361, 19.344], [0.861, 1.694, 19.474], [1.493, 0.282, 18.916], [8.415, 4.2, 21.584], [6.235, 3.851, 21.158], [10.316, 2.802, 21.605], [7.669, 6.49, 21.734], [5.254, 5.654, 21.736], [10.098, 5.68, 21.45], [7.425, 9.054, 21.591], [5.16, 8.05, 21.648], [2.612, 7.859, 21.565], [7.977, 1.812, 21.599], [2.454, 10.272, 21.322], [8.855, 3.032, 23.402], [6.314, 2.6, 23.16], [4.237, 1.535, 23.324], [8.928, 5.494, 23.404], [6.723, 4.812, 23.306], [4.171, 4.095, 23.292], [8.434, 7.946, 23.397], [6.206, 7.054, 23.391], [3.946, 6.817, 23.327], [6.028, 9.447, 23.36], [3.666, 9.171, 23.091], [7.839, 4.291, 25.145], [5.551, 3.49, 25.145], [10.294, 2.69, 25.145], [7.673, 6.693, 25.145], [5.385, 5.892, 25.145], [10.128, 5.092, 25.145], [7.507, 9.094, 25.145], [5.219, 8.294, 25.145], [2.93, 7.493, 25.145], [8.005, 1.889, 25.145], [2.764, 9.895, 25.145], [9.067, 3.49, 27.163], [6.778, 2.69, 27.163], [4.49, 1.889, 27.163], [8.901, 5.892, 27.163], [6.612, 5.092, 27.163], [4.324, 4.291, 27.163], [8.734, 8.294, 27.163], [6.446, 7.493, 27.163], [4.158, 6.693, 27.163], [6.28, 9.895, 27.163], [3.992, 9.094, 27.163]]}, "structure_relaxed_by_DFT": {"cell_angstrom": [[7.031, 0.0, 0.0], [-2.953, 8.806, 0.0], [0.0, 0.0, 32.663]], "elements": ["La", "O", "O", "La", "O", "O", "La", "O", "O", "La", "Si", "O", "O", "O", "O", "Si", "La", "O", "O", "La", "O", "O", "La", "O", "O", "La", "Si", "O", "O", "O", "O", "Si", "La", "O", "O", "La", "O", "O", "La", "O", "O", "La", "Si", "O", "O", "O", "O", "Si", "La", "O", "O", "La", "O", "O", "La", "O", "O", "La", "Si", "O", "O", "O", "O", "Si", "Fe", "Fe", "Fe", "Fe", "Fe", "Fe", "Fe", "Fe", "Fe", "Fe", "Fe", "Fe", "Fe", "Fe", "Fe", "Fe", "Fe", "Fe", "Fe", "Fe", "Fe", "Fe", "Fe", "Fe", "Fe", "Fe", "Fe", "Fe", "Fe", "Fe", "Fe", "Fe", "Fe", "Fe", "Fe", "Fe", "Fe", "Fe", "Fe", "Fe", "Fe", "Fe", "Fe", "Fe"], "positions_angstrom": [[0.23, 4.058, 5.5], [2.552, 3.244, 5.532], [-1.67, 5.214, 5.526], [2.354, 1.111, 5.811], [1.194, 8.275, 6.487], [0.144, 1.628, 5.527], [5.957, 1.136, 7.429], [1.504, 5.578, 7.096], [-0.82, 3.433, 7.473], [3.935, 4.529, 7.015], [1.456, 7.134, 7.601], [3.751, 1.999, 7.805], [1.385, 1.006, 8.055], [2.86, 7.541, 8.376], [0.318, 7.122, 8.813], [2.566, 1.809, 8.922], [0.106, 4.657, 9.191], [4.874, 5.478, 9.228], [2.184, 3.332, 9.354], [-1.948, 7.829, 9.542], [6.316, 0.836, 10.131], [2.873, 0.88, 10.206], [1.556, 7.848, 10.911], [-1.085, 3.371, 11.02], [1.389, 5.478, 11.103], [3.622, 4.504, 10.999], [6.129, 1.794, 11.424], [3.756, 7.014, 11.508], [-0.803, 7.628, 11.762], [4.873, 1.211, 12.289], [0.327, 1.808, 12.521], [-2.058, 7.032, 12.609], [0.466, 4.348, 12.973], [2.724, 3.4, 12.965], [5.162, 5.487, 13.08], [2.541, 1.01, 13.068], [1.117, 7.92, 13.874], [-2.349, 8.003, 13.853], [6.059, 1.144, 14.681], [1.828, 5.482, 14.802], [-0.77, 3.514, 14.778], [3.95, 4.188, 14.866], [1.482, 7.041, 15.174], [3.828, 1.73, 15.317], [1.373, 1.15, 15.349], [2.661, 7.816, 16.025], [0.266, 6.886, 16.271], [2.539, 1.693, 16.316], [0.215, 4.436, 16.909], [4.885, 5.228, 16.822], [2.421, 3.196, 16.879], [-1.956, 7.471, 16.189], [-0.651, 2.038, 17.178], [2.606, 0.601, 17.568], [1.832, 7.832, 18.508], [-0.942, 3.68, 19.181], [1.895, 5.607, 18.2], [3.652, 4.365, 18.765], [-0.652, 2.129, 18.782], [4.461, 8.147, 18.329], [-0.369, 8.39, 19.895], [5.325, 1.147, 19.505], [0.917, 1.743, 19.313], [1.561, 0.295, 18.875], [7.901, 4.38, 21.678], [5.62, 3.577, 21.439], [10.352, 2.806, 21.777], [7.712, 6.744, 21.66], [5.379, 5.934, 21.733], [10.169, 5.151, 21.715], [7.49, 9.182, 21.627], [5.2, 8.329, 21.696], [2.949, 7.494, 21.729], [8.05, 1.957, 21.57], [2.764, 9.893, 21.49], [9.076, 3.533, 23.685], [6.788, 2.738, 23.603], [4.533, 1.924, 23.651], [8.92, 5.937, 23.688], [6.639, 5.134, 23.667], [4.37, 4.322, 23.666], [8.744, 8.351, 23.66], [6.468, 7.542, 23.662], [4.182, 6.745, 23.704], [6.295, 9.946, 23.668], [3.994, 9.16, 23.648], [7.859, 4.338, 25.696], [5.571, 3.537, 25.696], [10.314, 2.737, 25.696], [7.693, 6.74, 25.696], [5.405, 5.939, 25.696], [10.148, 5.138, 25.696], [7.527, 9.141, 25.696], [5.239, 8.341, 25.696], [2.95, 7.54, 25.696], [8.025, 1.936, 25.696], [2.784, 9.942, 25.696], [9.086, 3.537, 27.714], [6.798, 2.737, 27.714], [4.51, 1.936, 27.714], [8.92, 5.939, 27.714], [6.632, 5.138, 27.714], [4.343, 4.338, 27.714], [8.754, 8.341, 27.714], [6.466, 7.54, 27.714], [4.177, 6.74, 27.714], [6.3, 9.942, 27.714], [4.011, 9.141, 27.714]]}, "run_times": ["search of a film's placings with PET-MAD (108 atoms): 111 s on 16 vCPUs (AMD EPYC).", "r²SCAN+rVV10 relaxation of a slab (108 atoms): 1,385 s on 60 vCPUs (AMD EPYC).", "r²SCAN+rVV10 relaxation of a slab, 5 runs (44 to 64 atoms): 61 to 897 s each on 16 vCPUs (AMD EPYC, Intel Xeon).", "r²SCAN+rVV10 levels of a slab (108 atoms): 163 s on 60 vCPUs (AMD EPYC)."]}